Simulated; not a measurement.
{"formula": "LiCl", "space_group": "Fm-3m", "property": "the elastic constants, and the bulk, shear and Young's moduli", "method": {"name": "small strains, starting from the crystal as relaxed in r²SCAN+D4", "program": "our DFT code", "run_in": "r²SCAN+D4", "as_run": ["Our DFT code strained the relaxed crystal, in r²SCAN+D4."], "in_general": "The cell is strained slightly along each independent direction, its atoms are relaxed, and the elastic constants are read from the stresses, in the ground state's own method and magnetic order. The moduli are Hill's means for a dense polycrystal at 0 K. They say how a perfect crystal gives at first, and nothing of when it yields or breaks. Our DFT code, VASP or ABINIT gives the forces and stresses, and our own scripts fit the constants to them. Outside our DFT code they also relax the atoms, and they correct VASP's stress for its cutoff."}, "notes": ["Our DFT code strained the relaxed crystal, in r²SCAN+D4."], "structure": {"cell": {"a": 5.092}, "sites": [["Li", "4a", 0, 0, 0], ["Cl", "4b", 0.5, 0.5, 0.5]], "relaxed_in": "r²SCAN+D4", "starting_structure": "a measured one from the Crystallography Open Database"}, "values": {"bulk_modulus_in_GPa": 36, "shear_modulus_in_GPa": 25, "Young's_modulus_in_GPa": 61}, "notes_on_the_results": {"notes": ["Elastic constants in GPa (atoms relaxed under strains of about 1%): C₁₁ = 63.8, C₁₂ = 22.0, C₄₄ = 28.0.", "A polycrystal, by Hill's mean: bulk modulus 35.9 GPa, shear modulus 24.9 GPa, Young's modulus 60.7 GPa, Poisson's ratio 0.22.", "A scan of these strained cells with the program dftd4 found no sharp step in D4."]}, "run_times": {"this_calculation": ["Our DFT code, r²SCAN+D4 relaxation in a fixed cell for the elastic constants, 3 runs (2 atoms, 8×8×8 k-mesh, 1 step): 2 to 5 s each on 4 vCPUs (Intel Xeon), summing to 12 s.", "dftd4, D4 dispersion coefficients under strain (2 atoms): 1 s on 4 vCPUs (AMD EPYC).", "Together these used 52 vCPU-seconds."]}}